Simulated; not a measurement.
{"formula": "Ca5Al2Bi", "space_group": "I4/mcm", "property": "magnetic ground state among collinear orders", "method": {"name": "r²SCAN", "program": "dft", "known_error": "On metals with no moment on V to Ni or in an f shell in our tests, it told rightly whether a magnet has a net moment or is an antiferromagnet in 4 of 7, gave moments to 7 of 18 that have no magnetic order, and made weak magnets' moments several times too large. Its competing phases and elements may have used any of our builds. Put on one zero, their energies agreed within 0.13 meV per atom in nine of ten, but about one magnetic run in fifty ended in another state."}, "notes": ["The moments are spins alone, and a site's is that within a sphere whose radius is about 0.4 of its atom's shortest bond.", "A label such as Ca1 counts that element's sites, in the structure's order.", "The values with spin–orbit coupling rest on a further run, with no atom moved and the spins started along c. All the others leave it out.", "The polarisation is averaged over about 0.1 eV."], "caution": "Some of these results are doubtful; see the notes after them.", "structure": {"cell": {"a": 8.242, "c": 14.775}, "sites": [["Ca", "4c", 0, 0, 0], ["Ca", "16l", 0.174, 0.674, 0.1397], ["Al", "8h", 0.387, 0.887, 0], ["Bi", "4a", 0, 0, 0.25]], "relaxed_in": "r²SCAN", "starting_structure": "a calculated one from the Alexandria database"}, "values": {"magnetic_order": "ferromagnetic", "kind_of_order_is_decided_in_this_method": false, "net_moment_μB_per_formula_unit": 1.8, "magnetisation_T": 0.083, "site_moments_μB": {"Ca1": 0.06, "Ca2": 0.08, "Al": 0.07, "Bi": 0.05}, "spin_polarisation_at_fermi_level_percent": 8, "with_spin_orbit": {"net_spin_moment_μB_per_formula_unit": 1.59}, "without_it_on_the_same_k_points": {"net_spin_moment_μB_per_formula_unit": 1.76}, "list_of_orders": [{"order": "parallel spins", "energy_meV_per_magnetic_atom": -1.1}, {"order": "no moments", "energy_meV_per_magnetic_atom": 6.1}]}, "ground_state": {"method": "r²SCAN", "program": "dft", "energy_above_hull_meV_per_atom": 26}, "notes_on_the_results": {"notes": ["By their coarse meshes of k-points, the list's energies can be several meV off.", "The magnetic order is undecided, since the lowest states are too close to rank with confidence. One of them has a net moment of 0.8 μB per formula unit, and the values are for another. DFT often gives a metal weak moments that the real one lacks, so this one's may not be real.", "This is the lowest state found from seven collinear starts. The list's distances and energies, per Ca or Al or Bi atom, are from rougher runs with fewer k-points, on the structure relaxed from parallel spins. With the full k-points, and relaxed only where that promised a gain, the best other state lies 5.6 meV per Ca or Al or Bi atom higher."]}}